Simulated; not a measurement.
{"formula": "CoTaTe4", "space_group": "Pmn2_1", "property": "band gap", "method": {"name": "HSE06, without phonons or spin–orbit coupling, but for the values that name the coupling", "program": "dft", "known_error": "In our tests HSE06 closed several narrow gaps, of up to 0.3 eV, and an optical one of 0.75 eV. A zero can also be false where the real crystal has a lower symmetry."}, "notes": ["The calculation keeps the crystal's symmetry, so it could miss a gap that needs orbitals or charges to order, or atoms to pair."], "structure": {"cell": {"a": 3.69, "b": 12.499, "c": 13.281}, "sites": [["Co", "2a", 0, 0.0358, 0], ["Co", "2a", 0, 0.2447, 0.4902], ["Ta", "2a", 0, 0.5589, 1.0004], ["Ta", "2a", 0, 0.7641, 0.4925], ["Te", "2a", 0, 0.0601, 0.4036], ["Te", "2a", 0, 0.1711, 0.852], ["Te", "2a", 0, 0.3561, 0.1093], ["Te", "2a", 0, 0.3785, 0.6409], ["Te", "2a", 0, 0.5616, 0.3857], ["Te", "2a", 0, 0.7056, 0.858], ["Te", "2a", 0, 0.8515, 0.0859], ["Te", "2a", 0, 0.9141, 0.6323]], "relaxed_in": "r²SCAN+rVV10", "starting_structure": "a guess, made by putting other elements into another crystal's structure, and relaxing or resizing it with learned potentials"}, "values": {"band_gap_eV": 0.0, "band_gap_with_spin_orbit_eV": 0.0}, "ground_state": {"method": "r²SCAN+rVV10", "program": "dft", "energy_above_hull_meV_per_atom": 9, "band_gap_eV": 0.0, "band_gap_with_spin_orbit_eV": 0.0, "magnetic_order": "none"}, "notes_on_the_results": {"notes": ["The valence and conduction bands overlap, by at least 0.19 eV.", "When HSE06 is made self-consistent with spin–orbit coupling, any gap is still under 0.05 eV."]}, "run_times": {"this_property": ["HSE06 single point with band energies (24 atoms, 24 k-points, bands at 9 k-points): 97 s on 32 vCPUs (AMD EPYC).", "HSE06 single point (24 atoms, 24 k-points): 58 s on 32 vCPUs (AMD EPYC).", "HSE06+SOC single point with band energies (24 atoms, 24 k-points, bands at 1 k-point): 25 min on 16 vCPUs (Intel Xeon).", "Together these used 8.0 vCPU-hours."]}}